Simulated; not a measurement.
{"series": "Ions by the loss of OH from GeMe(OH)ₙ, in the gas", "what_changes": "the number of OH ligands, n", "about": "These values are gathered from the members' own records, and the series may have further members that aren't given here. A pair of members is compared in the methods that have both. The methods disagree on it if two put it in opposite orders, each by more than any stated margin, and it's otherwise too close to tell if one is within that margin. Signs are counted likewise. A percentage is null where the mean size is within the margin. Agreement between methods doesn't show that they're right.", "quantities": [{"quantity": "the threshold at 0 K of dissociative attachment, with the electron on what is lost, in eV", "methods_and_checks": ["A threshold is the least energy that an electron has to bring for the parts at rest, with no barrier or resonance calculated, and a negative one means that the step gives out energy. Single points in PySCF, in a triple-zeta basis with diffuse functions (quadruple zeta for CCSD(T)), on ωB97X-D3(BJ) structures, with a shared spin–orbit shift and, unless the value is vertical, zero-point energy. A member may never have been made. Each ion has the lowest form that any start reached. Other isomers weren't searched for, and may lie lower. Thresholds of attachment aren't checked against measurements."], "members": [{"member": "e⁻ + GeMe(OH) → GeMe + OH⁻", "ωB97M-V": 2.67, "PBE0-D3(BJ)": 2.69, "r²SCAN-D4": 2.71, "B2GP-PLYP-D3(BJ)": 2.67, "CCSD(T)": 2.66}, {"member": "e⁻ + GeMe(OH)2 → GeMe(OH) + OH⁻", "ωB97M-V": 0.96, "PBE0-D3(BJ)": 1.17, "r²SCAN-D4": 1.23, "B2GP-PLYP-D3(BJ)": 1.02, "CCSD(T)": 0.97}, {"member": "e⁻ + GeMe(OH)3 → GeMe(OH)2 + OH⁻", "ωB97M-V": 2.82, "PBE0-D3(BJ)": 2.82, "r²SCAN-D4": 2.74, "B2GP-PLYP-D3(BJ)": 2.83, "CCSD(T)": 2.9}], "agreement": {"margin": 0.05, "all methods": {"on_each_member's_sign": {"agree": 3, "disagree": 0}, "on_each_pair's_order": {"agree": 2, "disagree": 0, "too_close_to_tell": 1}}, "PBE0-D3(BJ) against ωB97M-V": {"on_each_member's_sign": {"agree": 3, "disagree": 0}, "on_each_pair's_order": {"agree": 3, "disagree": 0}, "mean_difference": 0.0767, "mean_absolute_difference_as_percent_of_the_mean_size": 3.6, "mean_absolute_difference_in_changes_between_members_as_percent_of_their_mean_size": 11.3}, "r²SCAN-D4 against ωB97M-V": {"on_each_member's_sign": {"agree": 3, "disagree": 0}, "on_each_pair's_order": {"agree": 2, "disagree": 0, "too_close_to_tell": 1}, "mean_difference": 0.0767, "mean_absolute_difference_as_percent_of_the_mean_size": 6.0, "mean_absolute_difference_in_changes_between_members_as_percent_of_their_mean_size": 18.8}, "B2GP-PLYP-D3(BJ) against ωB97M-V": {"on_each_member's_sign": {"agree": 3, "disagree": 0}, "on_each_pair's_order": {"agree": 3, "disagree": 0}, "mean_difference": 0.0233, "mean_absolute_difference_as_percent_of_the_mean_size": 1.1, "mean_absolute_difference_in_changes_between_members_as_percent_of_their_mean_size": 3.2}, "CCSD(T) against ωB97M-V": {"on_each_member's_sign": {"agree": 3, "disagree": 0}, "on_each_pair's_order": {"agree": 3, "disagree": 0}, "mean_difference": 0.0267, "mean_absolute_difference_as_percent_of_the_mean_size": 1.6, "mean_absolute_difference_in_changes_between_members_as_percent_of_their_mean_size": 4.8}}}, {"quantity": "the threshold at 0 K of dissociative ionisation, in eV", "methods_and_checks": ["A threshold is the least energy that an electron has to bring for the parts at rest, with no barrier or resonance calculated, and a negative one means that the step gives out energy. Single points in PySCF, in a triple-zeta basis with diffuse functions (quadruple zeta for CCSD(T)), on ωB97X-D3(BJ) structures, with a shared spin–orbit shift and, unless the value is vertical, zero-point energy. A member may never have been made. Each ion has the lowest form that any start reached. Other isomers weren't searched for, and may lie lower. The check that follows covers only the members that are marked as within it. On 16 measured thresholds of dissociative ionisation (of halomethanes, three hydrides and three carbonyls), ωB97M-V is off by a mean of 0.25 eV (2.1%), which passes the limit of 3% that was set beforehand, as do its trends."], "members": [{"member": "e⁻ + GeMe(OH) → GeMe⁺ + OH + 2 e⁻", "ωB97M-V": 11.27, "PBE0-D3(BJ)": 11.29, "r²SCAN-D4": 11.45, "B2GP-PLYP-D3(BJ)": 11.36, "CCSD(T)": 11.44}, {"member": "e⁻ + GeMe(OH)2 → GeMe(OH)⁺ + OH + 2 e⁻", "ωB97M-V": 11.11, "PBE0-D3(BJ)": 11.08, "r²SCAN-D4": 11.14, "B2GP-PLYP-D3(BJ)": 11.16, "CCSD(T)": 11.28}, {"member": "e⁻ + GeMe(OH)3 → GeMe(OH)2⁺ + OH + 2 e⁻", "ωB97M-V": 11.44, "PBE0-D3(BJ)": 11.34, "r²SCAN-D4": 11.38, "B2GP-PLYP-D3(BJ)": 11.46, "CCSD(T)": 11.59}], "agreement": {"margin": 0.05, "all methods": {"on_each_member's_sign": {"agree": 3, "disagree": 0}, "on_each_pair's_order": {"agree": 2, "disagree": 1}}, "PBE0-D3(BJ) against ωB97M-V": {"on_each_member's_sign": {"agree": 3, "disagree": 0}, "on_each_pair's_order": {"agree": 2, "disagree": 0, "too_close_to_tell": 1}, "mean_difference": -0.0367, "mean_absolute_difference_as_percent_of_the_mean_size": 0.4, "mean_absolute_difference_in_changes_between_members_as_percent_of_their_mean_size": 36.4}, "r²SCAN-D4 against ωB97M-V": {"on_each_member's_sign": {"agree": 3, "disagree": 0}, "on_each_pair's_order": {"agree": 2, "disagree": 1}, "mean_difference": 0.05, "mean_absolute_difference_as_percent_of_the_mean_size": 0.8, "mean_absolute_difference_in_changes_between_members_as_percent_of_their_mean_size": 72.7}, "B2GP-PLYP-D3(BJ) against ωB97M-V": {"on_each_member's_sign": {"agree": 3, "disagree": 0}, "on_each_pair's_order": {"agree": 3, "disagree": 0}, "mean_difference": 0.0533, "mean_absolute_difference_as_percent_of_the_mean_size": 0.5, "mean_absolute_difference_in_changes_between_members_as_percent_of_their_mean_size": 21.2}, "CCSD(T) against ωB97M-V": {"on_each_member's_sign": {"agree": 3, "disagree": 0}, "on_each_pair's_order": {"agree": 3, "disagree": 0}, "mean_difference": 0.163, "mean_absolute_difference_as_percent_of_the_mean_size": 1.4, "mean_absolute_difference_in_changes_between_members_as_percent_of_their_mean_size": 6.1}}}, {"quantity": "the threshold at 0 K of dissociative attachment, with the electron on what remains, in eV", "methods_and_checks": ["A threshold is the least energy that an electron has to bring for the parts at rest, with no barrier or resonance calculated, and a negative one means that the step gives out energy. Single points in PySCF, in a triple-zeta basis with diffuse functions (quadruple zeta for CCSD(T)), on ωB97X-D3(BJ) structures, with a shared spin–orbit shift and, unless the value is vertical, zero-point energy. A member may never have been made. Each ion has the lowest form that any start reached. Other isomers weren't searched for, and may lie lower. Thresholds of attachment aren't checked against measurements."], "members": [{"member": "e⁻ + GeMe(OH) → GeMe⁻ + OH", "ωB97M-V": 3.67, "PBE0-D3(BJ)": 3.42, "r²SCAN-D4": 3.36, "B2GP-PLYP-D3(BJ)": 3.66, "CCSD(T)": 3.61}, {"member": "e⁻ + GeMe(OH)2 → GeMe(OH)⁻ + OH", "ωB97M-V": 2.44, "PBE0-D3(BJ)": 2.4, "r²SCAN-D4": 2.42, "B2GP-PLYP-D3(BJ)": 2.5, "CCSD(T)": 2.47}, {"member": "e⁻ + GeMe(OH)3 → GeMe(OH)2⁻ + OH", "ωB97M-V": 2.65, "PBE0-D3(BJ)": 2.67, "r²SCAN-D4": 2.63, "B2GP-PLYP-D3(BJ)": 2.75, "CCSD(T)": 2.78}], "agreement": {"margin": 0.05, "all methods": {"on_each_member's_sign": {"agree": 3, "disagree": 0}, "on_each_pair's_order": {"agree": 3, "disagree": 0}}, "PBE0-D3(BJ) against ωB97M-V": {"on_each_member's_sign": {"agree": 3, "disagree": 0}, "on_each_pair's_order": {"agree": 3, "disagree": 0}, "mean_difference": -0.09, "mean_absolute_difference_as_percent_of_the_mean_size": 3.5, "mean_absolute_difference_in_changes_between_members_as_percent_of_their_mean_size": 22.0}, "r²SCAN-D4 against ωB97M-V": {"on_each_member's_sign": {"agree": 3, "disagree": 0}, "on_each_pair's_order": {"agree": 3, "disagree": 0}, "mean_difference": -0.117, "mean_absolute_difference_as_percent_of_the_mean_size": 4.0, "mean_absolute_difference_in_changes_between_members_as_percent_of_their_mean_size": 23.6}, "B2GP-PLYP-D3(BJ) against ωB97M-V": {"on_each_member's_sign": {"agree": 3, "disagree": 0}, "on_each_pair's_order": {"agree": 3, "disagree": 0}, "mean_difference": 0.05, "mean_absolute_difference_as_percent_of_the_mean_size": 1.9, "mean_absolute_difference_in_changes_between_members_as_percent_of_their_mean_size": 8.9}, "CCSD(T) against ωB97M-V": {"on_each_member's_sign": {"agree": 3, "disagree": 0}, "on_each_pair's_order": {"agree": 3, "disagree": 0}, "mean_difference": 0.0333, "mean_absolute_difference_as_percent_of_the_mean_size": 2.5, "mean_absolute_difference_in_changes_between_members_as_percent_of_their_mean_size": 15.4}}}]}